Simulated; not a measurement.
{"formula": "KLa2CuS4", "space_group": "Cmcm", "property": "refractive index and optical absorption", "method": {"name": "r²SCAN+rVV10 by independent particles, moved to HSE06's gap, without excitons, local fields, phonons or spin–orbit coupling", "program": "dft", "known_error": "In our tests on 54 crystals with direct gaps over 1.2 eV, it missed the refractive index measured below the gap by 3% on average, while Abbe numbers were about a quarter too high, and absorption near the edge was often only half the measured."}, "notes": ["r²SCAN+rVV10 misplaces the f levels of La, so the transitions from or to them are unreliable.", "The onsets share the error of HSE06's gap. In our tests on 80 compounds of Cu or Ag, HSE06 missed the measured gap by 0.35 eV on average, and was usually too narrow.", "Coordinates of k are in the reciprocal axes of the conventional cell.", "The remaining notes are on the crystal's structure and ground state.", "r²SCAN+rVV10 puts Cu's and Ag's filled d levels too high, so such a compound's gap is typically 0.6 to 1.1 eV too narrow, and can close."], "caution": "Some of these results are doubtful; see the notes after them.", "structure": {"cell": {"a": 4.128, "b": 14.053, "c": 14.072}, "sites": [["K", "4c", 0, 0.1056, 0.25], ["La", "8f", 0, 0.3653, 0.0615], ["Cu", "4c", 0, 0.8361, 0.25], ["S", "4a", 0, 0, 0], ["S", "4c", 0, 0.4283, 0.25], ["S", "8f", 0, 0.2632, 0.6177]], "relaxed_in": "r²SCAN+rVV10", "starting_structure": "a calculated one from the Alexandria database"}, "values": {"refractive_index_at_long_wavelengths": 2.35, "electronic_permittivity": 5.51, "refractive_index_at_589_nm": 2.52, "refractive_index_at_589_nm_by_polarisation": {"along a": 2.5, "along b": 2.45, "along c": 2.61}, "birefringence_at_long_wavelengths": 0.134, "birefringence_at_589_nm": 0.16, "abbe_number": null, "onset_of_direct_absorption_at_1_per_μm_eV": 3.06, "onset_above_band_gap_eV": 1.05, "onset_of_direct_absorption_at_10_per_μm_eV": 3.56, "direct_absorption_at_589_nm_per_μm": 0.069, "efficiency_of_an_ideal_solar_cell_0.5_μm_thick_by_direct_absorption_percent": 10.6}, "ground_state": {"method": "r²SCAN+rVV10", "program": "dft", "energy_above_hull_meV_per_atom": 12, "magnetic_order": "none"}, "notes_on_the_results": {"notes": ["Every transition is moved up by 0.73 eV, which makes the least direct gap 2.05 eV, as in HSE06. The band gap in HSE06 is 2.02 eV, and without phonons nothing is absorbed between the two.", "The transition across r²SCAN+rVV10's least direct gap, at the zone-boundary point k = (0, 1, 0), is forbidden or nearly so: its Kane energy 2|p|²/m is under 0.01 eV. The first transition at that point whose mean Kane energy is 1 eV or more lies 1.58 eV higher.", "Direct absorption that is under 1 per μm, but can still matter in a thick piece, begins at the least direct gap of 2.05 eV.", "Some polarisation reaches 1 per μm at 2.17 eV, but from 2.65 to 2.98 eV none does, and only at 3.16 eV do they all. By axis, it is first reached at 3.16 eV along a, 2.17 eV along b and 2.47 eV along c. In between, the strongest absorption falls back to 0.72 per μm, at 2.96 eV.", "Up to 9 eV, the mean ε₂, smoothed by 0.1 eV, has peaks of 6.8 at 4.0 eV and 6.4 at 7.8 eV.", "Light of 589 nm lies above the direct gap, so the index there is the real part of a complex one, which we haven't tested and which can change fast with the wavelength. The mean index rises by 0.1130 from 656 to 486 nm, for an Abbe number of 13.5, which doesn't count, since the crystal absorbs at or near those wavelengths.", "Sunlight (AM1.5G) offers 14.2 mA/cm² above the band gap of 2.02 eV, of which a film 500 nm thick on a mirror, with no reflection at its front, absorbs 6.8. With only the radiative loss of a perfect absorber with that gap, a film's efficiency would be 10.6%.", "A weaker band lies below the main absorption, and the onset at 1 per μm may be either's."]}, "run_times": {"this_property": ["HSE06 single point with band energies (16 atoms, 40 k-points, bands at 2 k-points): 32 s on 32 vCPUs (Intel Xeon).", "r²SCAN+rVV10 single point with independent-particle optics (16 atoms, 48 k-points, 24-point k-mesh for the optics, 196 bands, k·p interpolation between the k-points): 2.2 min on 4 vCPUs (Intel Xeon).", "r²SCAN+rVV10 single point with independent-particle optics (16 atoms, 48 k-points, 1 k-point for the optics, 73 empty bands): 59 s on 4 vCPUs (Intel Xeon).", "Together these used 30 vCPU-minutes."]}}